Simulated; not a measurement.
{"formula": "BaZnTe2O7", "space_group": "Ama2", "property": "surface energy and band edges", "of": {"face": "(0 1 1)", "terminations": ["O, with TeO2 at 0.21 Å beneath it as cut", "3 O, with TeO2 at 0.17 Å beneath it as cut"]}, "method": {"name": "r²SCAN on a slab", "program": "dft"}, "notes": ["The cut breaks 8.4 Ba–O (2.80 to 2.84 Å) and 4.2 Te–O (1.96 to 2.02 Å) bonds per nm², for the two new faces together.", "The slab's two sides differ, so its energy and stress are their means, and any pair of numbers is in the order of the terminations.", "The slab is bare and stoichiometric. A learned potential (PET-OMat) chose its cut.", "The values leave out spin–orbit coupling.", "The remaining notes are on the crystal's structure and ground state.", "The gap of an oxide of Zn, Cd, In or tetravalent Sn in r²SCAN is often half the real one."], "caution": "Some of these results are doubtful; see the notes after them.", "values": {"mean_surface_energy_J_per_m2": null, "ionisation_energy_eV": null, "electron_affinity_eV": null}, "structure": {"cell": {"a": 5.56, "b": 15.405, "c": 7.323}, "sites": [["Ba", "4b", 0.25, 0.2105, 0], ["Zn", "4b", 0.25, 0.1152, 0.4838], ["Te", "4b", 0.25, 0.4223, 0.7385], ["Te", "4b", 0.25, 0.4266, 0.2547], ["O", "4a", 0, 0, 0.1287], ["O", "4b", 0.25, 0.3654, 0.4985], ["O", "4b", 0.25, 0.4841, 0.9669], ["O", "8c", 0.006, 0.1443, 0.6894], ["O", "8c", 0.0061, 0.3442, 0.8092]], "relaxed_in": "r²SCAN", "starting_structure": "a measured one from the Crystallography Open Database", "slab": {"atoms": 66, "thickness_A": 19.8, "surface_cell": {"a": 5.56, "b": 8.53, "gamma": 90.0}}}, "ground_state": {"method": "r²SCAN", "program": "dft", "energy_above_hull_meV_per_atom": 0, "magnetic_order": "none"}, "notes_on_the_results": {"notes": ["As cut, the slab has an electric field inside, from a polar cut or from charge that passes between its sides, and it wasn't relaxed. Another termination of this face needn't have one. Such a field tilts a slab's levels, and makes its energy depend on its thickness. So its figures are unreliable, and none is given as a value."], "on_the_method": {"known_error": "None applies, since it gives no value."}}, "run_times": {"this_property": ["The learned potential PET-OMat, first guess at the structure, which DFT may not use (22 atoms): 14 s on 4 vCPUs (AMD EPYC).", "The learned potential PET-OMat, screening and relaxations of candidate slabs, 5 runs (at most 128 atoms): from 71 s (1 face) to 9.6 min (13 faces) on 16 vCPUs, summing to 20 min.", "r²SCAN relaxation in a fixed cell, 2 runs (9 k-points, cell with vacuum): 26 s (44 atoms, 7 steps) and 39 s (66 atoms, 5 steps) on 16 vCPUs (AMD EPYC).", "r²SCAN single point, 7 runs: from 18 s (22 atoms, 48 k-points) to 55 s (44 atoms, 12 k-points, cell with vacuum) on 4 vCPUs (AMD EPYC), summing to 3.6 min.", "r²SCAN single point, 15 runs: from 28 s (66 atoms, 12 k-points, cell with vacuum) to 8.7 min (132 atoms, 30 k-points, cell with vacuum) on 16 vCPUs (AMD EPYC), summing to 38 min.", "r²SCAN single point with band energies (66 atoms, 12 k-points, bands at 22 k-points, cell with vacuum): 69 s on 16 vCPUs (AMD EPYC).", "r²SCAN single point with band energies, 2 runs (22 atoms, bands at 1 k-point): 13 s (32 k-points) and 20 s (36 k-points) on 4 vCPUs (AMD EPYC).", "HSE06 single point with band energies (22 atoms, 36 k-points, bands at 2 k-points): 51 s on 16 vCPUs (AMD EPYC).", "HSE06 single point (44 atoms, 6 k-points, cell with vacuum): 70 s on 16 vCPUs (AMD EPYC).", "Together these used 17 vCPU-hours.", "These runs were for 6 cuts of its faces together."]}}